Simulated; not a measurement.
{"formula": "Rb2Ni3PdF12", "space_group": "R-3m", "property": "refractive index and optical absorption", "method": {"name": "r²SCAN+U by independent particles, moved to HSE06's gap, without excitons, local fields, phonons or spin–orbit coupling", "program": "dft", "known_error": "We have no test on magnets, and in our tests on 54 other crystals with direct gaps over 1.2 eV, it missed the refractive index measured below the gap by 3% on average."}, "notes": ["The onsets share the error of HSE06's gap. In our tests on 44 magnetic insulators of 3d metals, HSE06 missed the measured gap, mostly an edge of absorption, by 0.7 eV on average, and was usually too wide.", "Coordinates of k are in the reciprocal axes of the conventional cell.", "The remaining notes are on the crystal's structure and ground state.", "In our tests on five chlorides and bromides, the gap in r²SCAN with a U was up to 1.5 eV too narrow. We have tested no fluoride, whose gap may be several eV too narrow.", "r²SCAN+U can choose the wrong magnetic order, or give one to a crystal that really has none."], "caution": "Some of these results are doubtful; see the notes after them.", "structure": {"cell": {"a": 7.21, "c": 18.139}, "sites": [["Rb", "6c", 0, 0, 0.394], ["Ni", "9d", 0.5, 0, 0.5], ["Pd", "3a", 0, 0, 0], ["F", "18h", 0.1302, 0.8698, 0.9432], ["F", "18h", 0.1333, 0.8667, 0.1916]], "relaxed_in": "r²SCAN+U (U = 2.4 eV on Ni)", "starting_structure": "a calculated one from the Alexandria database"}, "values": {"refractive_index_at_long_wavelengths": 1.71, "electronic_permittivity": 2.92, "refractive_index_at_589_nm": 1.87, "refractive_index_at_589_nm_by_polarisation": {"across c": 1.84, "along c": 1.92}, "birefringence_at_long_wavelengths": 0.09, "birefringence_at_589_nm": 0.085, "abbe_number": null, "onset_of_direct_absorption_at_1_per_μm_eV": 1.93, "onset_above_band_gap_eV": 0.06, "onset_of_direct_absorption_at_10_per_μm_eV": 3.17, "direct_absorption_at_589_nm_per_μm": 1.9, "efficiency_of_an_ideal_solar_cell_0.5_μm_thick_by_direct_absorption_percent": 22.8}, "ground_state": {"method": "r²SCAN+U", "program": "dft", "energy_above_hull_meV_per_atom": 56, "magnetic_order": "ferrimagnetic", "kind_of_order_is_decided_in_this_method": false}, "notes_on_the_results": {"notes": ["Every transition is moved up by 1.04 eV, which makes the least direct gap 1.88 eV, as in HSE06. That is also its band gap, to within 0.02 eV.", "The transition across r²SCAN+U's least direct gap, at the zone-boundary point k = (0, 0, 1.5), is weak: its Kane energy 2|p|²/m is 0.02 eV, as a mean over polarisations (0.00 across c and 0.06 along c). The first transition at that point whose mean Kane energy is 1 eV or more lies 1.65 eV higher.", "Some polarisation reaches 1 per μm at 1.91 eV, and at 2.17 eV all of them do, a spread of 0.25 eV. By axis, it is first reached at 1.94 eV across c and 1.92 eV along c.", "Up to 9 eV, the mean ε₂, smoothed by 0.1 eV, has 5 peaks, of which the lowest in energy and the most prominent are 3.0 at 3.4 eV, 1.2 at 5.0 eV, 1.4 at 6.3 eV and 2.1 at 7.3 eV.", "Light of 589 nm lies above the direct gap, so the index there is the real part of a complex one, which we haven't tested and which can change fast with the wavelength. The mean index doesn't rise from 656 nm to 486, where it is 1.90 and 1.84, so it has no Abbe number.", "Sunlight (AM1.5G) offers 17.6 mA/cm² above the band gap of 1.87 eV, of which a film 500 nm thick on a mirror, with no reflection at its front, absorbs 15.7. With only the radiative loss of a perfect absorber with that gap, a film's efficiency would be 22.8%. That is as uncertain as the absorption near the edge.", "The shift exceeds the gap that it corrects, so the strength of the absorption near the edge is uncertain. Where that absorption is strong, the index is uncertain too, even at long wavelengths. In a magnet one shift for all transitions is crude, and those within an ion's own shell, which colour many such crystals, are missing.", "The order of its spins splits polarisations that the given structure makes alike, so the spread of the onsets is unsure, and the birefringence may owe something to that order.", "The remaining notes are on the crystal's structure and ground state.", "The magnetic order is undecided, since the lowest states are too close to rank with confidence."]}, "run_times": {"this_property": ["HSE06 single point with band energies (18 atoms, 3×3×3 k-mesh, bands at 6 k-points, spin-polarised): 2.2 min on 16 vCPUs (Intel Xeon).", "r²SCAN+U single point with independent-particle optics (18 atoms, 150 k-points, 166 bands, k·p interpolation between the k-points, spin-polarised): 94 s on 16 vCPUs (Intel Xeon).", "r²SCAN+U single point with independent-particle optics (18 atoms, 150 k-points, 1 k-point for the optics, 44 empty bands, spin-polarised): 43 s on 16 vCPUs (AMD EPYC).", "Together these used 71 vCPU-minutes."]}}